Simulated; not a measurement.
{"material": "amorphous SiO₂/largely crystalline HfO₂ with an oxide layer of 50% Sr and 50% Zr", "family": "dipole layers between amorphous silica and largely crystalline hafnia", "design": {"dopant": "Zr", "codopant": "Sr", "share": 50}, "added_cations_1e14_per_cm2": {"Sr": 3.63, "Zr": 3.63}, "method": "Learned potentials made this structure. NEP89 quenched the two films, and PET-MAD relaxed them, and then, with every mass set to 25 u, melted the middle of the stack at 5000 K, held it at 3200 K for 4.5 ps, cooled it to 1400 K in 9 ps and then to 100 K, and relaxed it. r²SCAN at 500 eV (PAW, Γ point, dipole correction) then relaxed it for up to 12 steps, towards 0.12 eV/Å. Atoms tagged 0 stayed where the potentials put them, and those tagged 2 moved as one body. The undoped stacks' and crystalline oxides' values were calculated beforehand in the DFT code, with the same PAW files. A threshold shift is the vacuum step of a blank, which is the same stack with a layer of HfO₂, less this stack's.", "check_against_measurements": "This method missed its check: for six elements, differences between mean shifts were 0.32 V off, where 0.25 was allowed and predicting no change gives 0.44. That supports a large change's direction, and not its size. The other quantities are unchecked. Measured with Sr alone, in other stacks: the most negative of five caps of unknown dose (Kirsch et al., Applied Physics Letters, 2008), whose shifts were 0.25 to 0.6 V in size (Sivasubramani et al., VLSI Symposium 2007). No measured shift was compared for Zr.", "limits": "There is no silicon channel, gate metal or fixed charge, and the layer was put at the interface by hand. The potentials have no explicit long-range electrostatics. PET-MAD's energies favour large dipoles more than r²SCAN's do, so it probably exaggerates differences between layers. The slab's free faces can set its gap. The melt's height is fixed by an assumed volume for each oxide, which the added thickness mostly repeats.", "note": "This is one small glass. Its step scatters from glass to glass by 0.6 to 1.2 V, depending on the layer, so only the mean of many is a prediction. A state's shares are as the DFT code divides it among the atoms, and another division would give other shares.", "zero_of_the_shifts": "The blank only adds HfO₂ to HfO₂, which should shift nothing, yet its vacuum step lies 0.26 ± 0.05 V from that of the stack with no layer, for an unknown cause. So the zero of these shifts is unsure by about that much, and those from the blank were mostly more negative than the measured ones.", "threshold_shift_of_all_cells_V": {"mean": -0.602, "standard_error": 0.078, "cells": 128, "mean_from_the_stack_with_no_layer": -0.338}, "r2SCAN": {"vacuum_step_hafnia_less_silica_eV": -1.343, "slab_gap_eV": 3.726, "highest_filled_state_shares": {"O": 0.93, "Si": 0.04, "Hf": 0.0, "Sr": 0.02, "Zr": 0.0}, "lowest_empty_state_shares": {"O": 0.4, "Si": 0.0, "Hf": 0.6, "Sr": 0.0, "Zr": 0.0}, "threshold_shift_V": -0.275, "largest_force_left_eV_per_angstrom": 0.117, "dopants": {"Sr": {"effective_coordination_number": 5.91, "oxygen_bond_angstrom": 2.607, "share_of_its_oxygens_on_Si": 0.75, "share_of_its_oxygens_on_Hf": 0.29}, "Zr": {"effective_coordination_number": 5.09, "oxygen_bond_angstrom": 2.067, "share_of_its_oxygens_on_Si": 0.62, "share_of_its_oxygens_on_Hf": 0.33}}, "Si_O_Si_bridges": 38, "oxygens_on_one_Si": 21, "O_O_bonds": 0}, "structure_from_the_learned_potentials": {"cell_angstrom": [10.5, 10.5, 30.0], "elements": "O O O O O O Si Si O Si Si O Si Si O O O Si O O O O O Si O Si O O O O O O Si O O Si Si Si O Si O O O O Si O O O Si O O Si Si Si O Si O O O Si O Si O O O Si O O O Si O O O Hf O Hf O O Hf O O O O O Hf Hf O O O O O O Hf O Hf O O O O Hf O O O O O O Hf Hf Hf Hf O O Hf O O O Hf Hf O O O Hf O O O Hf Hf Hf O Hf O O O Hf Hf O O Hf O O O O O Hf Sr Zr O O O O Zr Sr O Zr Sr O Zr O O O Sr O O O", "tags": "01001011010111000000111110000110010111011001010100001110001000111111111121122112221212221211211211112221111212112222212221212222212112111211211111111111111111111111", "positions_angstrom": [[6.141, 8.973, 7.767], [8.262, 3.605, 11.206], [9.391, 1.949, 9.527], [10.166, 5.298, 6.721], [0.761, 7.692, 10.321], [6.963, 2.756, 8.879], [8.363, 3.202, 9.625], [10.043, 10.009, 12.634], [1.742, 6.793, 5.949], [4.527, 8.839, 10.982], [8.683, 5.002, 7.327], [9.015, 0.391, 11.635], [4.988, 6.289, 17.484], [2.121, 2.805, 12.804], [5.403, 3.307, 6.922], [3.148, 7.397, 8.126], [1.824, 9.548, 8.45], [3.17, 6.574, 6.721], [3.683, 3.306, 8.899], [4.172, 9.455, 9.516], [5.729, 9.527, 11.848], [6.332, 1.936, 18.25], [9.325, 6.106, 11.429], [3.681, 3.452, 10.542], [4.958, 7.342, 10.619], [0.199, 6.823, 6.471], [8.494, 9.266, 7.043], [4.538, 7.1, 5.993], [6.724, 8.22, 5.472], [1.062, 10.406, 12.36], [8.494, 4.327, 14.959], [7.877, 6.436, 7.106], [0.592, 8.653, 9.037], [2.212, 3.107, 11.18], [10.077, 9.801, 9.52], [9.047, 0.409, 9.994], [0.095, 7.116, 11.722], [5.896, 9.16, 13.474], [7.638, 0.006, 9.281], [8.017, 5.223, 11.608], [3.292, 8.688, 12.004], [3.407, 5.007, 6.973], [8.854, 4.558, 8.9], [1.176, 6.362, 12.56], [5.357, 8.448, 6.41], [8.454, 2.004, 16.35], [4.016, 9.436, 6.752], [5.736, 2.197, 13.96], [8.147, 7.855, 6.261], [7.968, 3.675, 6.642], [6.979, 1.038, 6.934], [7.304, 10.127, 7.755], [4.53, 2.475, 13.01], [5.346, 5.862, 10.3], [7.202, 10.33, 16.947], [4.506, 4.257, 7.888], [0.11, 7.644, 7.873], [5.345, 5.358, 8.802], [4.58, 9.784, 14.215], [3.329, 9.028, 8.2], [9.567, 7.525, 5.493], [6.842, 2.643, 7.27], [5.782, 6.218, 16.117], [9.677, 10.493, 14.155], [4.797, 2.571, 11.38], [7.752, 1.285, 17.695], [4.147, 4.98, 10.992], [0.804, 2.79, 13.627], [6.896, 5.719, 10.593], [8.62, 3.735, 16.436], [9.829, 8.418, 12.429], [3.176, 1.444, 13.051], [10.391, 3.605, 24.526], [3.254, 9.371, 19.171], [10.442, 7.828, 20.546], [10.389, 10.295, 23.001], [5.14, 9.177, 22.714], [6.793, 5.282, 20.847], [5.102, 6.494, 20.425], [5.139, 6.455, 22.515], [5.14, 3.925, 22.705], [6.888, 3.606, 24.524], [1.448, 2.795, 18.698], [8.639, 9.18, 22.708], [5.255, 1.339, 20.362], [6.889, 5.044, 22.995], [10.392, 6.411, 24.466], [10.387, 1.162, 24.478], [8.675, 2.664, 18.819], [1.638, 9.175, 22.709], [10.425, 5.34, 20.892], [5.254, 5.059, 18.707], [1.639, 7.703, 24.098], [3.38, 2.992, 16.83], [1.773, 8.993, 16.404], [8.64, 3.93, 22.712], [8.562, 0.268, 18.816], [1.542, 8.133, 18.602], [3.434, 5.988, 17.354], [6.878, 9.174, 19.177], [5.147, 1.204, 22.517], [8.639, 6.458, 22.512], [3.386, 8.851, 24.528], [5.122, 10.259, 19.056], [7.3, 4.247, 17.175], [3.454, 7.816, 20.425], [7.032, 3.982, 19.149], [1.639, 2.456, 24.103], [8.666, 6.747, 20.437], [5.139, 7.704, 24.101], [8.615, 8.161, 18.85], [1.608, 0.126, 18.94], [10.392, 5.042, 22.995], [3.39, 6.408, 24.47], [1.644, 6.452, 22.512], [10.388, 8.852, 24.525], [3.389, 10.289, 23.0], [10.364, 9.288, 19.077], [6.889, 6.412, 24.469], [6.89, 8.853, 24.527], [8.64, 1.21, 22.517], [1.753, 1.575, 20.325], [1.641, 3.923, 22.708], [6.991, 10.488, 20.819], [3.391, 3.603, 24.525], [3.39, 5.041, 22.995], [8.639, 7.708, 24.097], [5.141, 2.458, 24.099], [3.392, 1.161, 24.47], [8.726, 1.468, 20.519], [1.636, 1.203, 22.52], [3.371, 0.185, 20.874], [3.398, 5.329, 20.815], [6.89, 10.295, 23.002], [10.371, 4.058, 19.167], [10.292, 0.033, 20.795], [3.704, 2.559, 19.891], [8.64, 2.457, 24.104], [6.873, 2.578, 20.69], [10.437, 2.611, 20.692], [6.894, 1.163, 24.477], [8.641, 5.271, 19.115], [8.464, 7.571, 15.347], [1.66, 6.638, 20.33], [8.175, 2.267, 13.485], [2.603, 9.858, 13.554], [1.461, 5.306, 18.861], [7.285, 5.158, 13.014], [2.106, 8.186, 14.667], [3.541, 9.324, 17.214], [7.242, 6.163, 14.755], [1.136, 2.322, 16.046], [5.457, 7.538, 18.48], [8.574, 9.494, 15.542], [4.766, 0.865, 16.186], [2.104, 0.194, 15.442], [3.154, 4.069, 18.369], [6.029, 7.544, 13.692], [10.084, 3.994, 17.07], [6.8, 7.81, 20.636], [3.296, 6.377, 13.29], [7.168, 9.919, 14.119], [10.303, 9.472, 16.914], [3.444, 3.73, 13.385]]}, "structure_after_r2SCAN": {"cell_angstrom": [10.5, 10.5, 30.0], "elements": "O O O O O O Si Si O Si Si O Si Si O O O Si O O O O O Si O Si O O O O O O Si O O Si Si Si O Si O O O O Si O O O Si O O Si Si Si O Si O O O Si O Si O O O Si O O O Si O O O Hf O Hf O O Hf O O O O O Hf Hf O O O O O O Hf O Hf O O O O Hf O O O O O O Hf Hf Hf Hf O O Hf O O O Hf Hf O O O Hf O O O Hf Hf Hf O Hf O O O Hf Hf O O Hf O O O O O Hf Sr Zr O O O O Zr Sr O Zr Sr O Zr O O O Sr O O O", "tags": "01001011010111000000111110000110010111011001010100001110001000111111111121122112221212221211211211112221111212112222212221212222212112111211211111111111111111111111", "positions_angstrom": [[6.141, 8.973, 7.767], [8.21, 3.639, 11.192], [9.391, 1.949, 9.527], [10.166, 5.298, 6.721], [0.766, 7.691, 10.319], [6.963, 2.756, 8.879], [8.36, 3.204, 9.622], [10.046, 10.025, 12.624], [1.742, 6.793, 5.949], [4.517, 8.851, 10.983], [8.683, 5.002, 7.327], [9.001, 0.385, 11.631], [4.994, 6.324, 17.473], [2.118, 2.878, 12.803], [5.403, 3.307, 6.922], [3.148, 7.397, 8.126], [1.824, 9.548, 8.45], [3.17, 6.574, 6.721], [3.683, 3.306, 8.899], [4.172, 9.455, 9.516], [5.741, 9.519, 11.832], [6.352, 1.969, 18.257], [9.353, 6.095, 11.454], [3.704, 3.441, 10.541], [4.881, 7.328, 10.652], [0.199, 6.823, 6.471], [8.494, 9.266, 7.043], [4.538, 7.1, 5.993], [6.724, 8.22, 5.472], [1.056, 10.459, 12.354], [8.499, 4.357, 14.916], [7.877, 6.436, 7.106], [0.592, 8.653, 9.037], [2.226, 3.141, 11.176], [10.077, 9.801, 9.52], [9.047, 0.407, 9.99], [0.116, 7.121, 11.726], [5.893, 9.192, 13.464], [7.638, 0.006, 9.281], [8.005, 5.266, 11.589], [3.276, 8.754, 12.002], [3.407, 5.007, 6.973], [8.854, 4.558, 8.9], [1.212, 6.391, 12.566], [5.357, 8.448, 6.41], [8.458, 2.053, 16.334], [4.016, 9.436, 6.752], [5.717, 2.229, 13.983], [8.147, 7.855, 6.261], [7.968, 3.675, 6.642], [6.979, 1.038, 6.934], [7.304, 10.127, 7.755], [4.519, 2.506, 13.021], [5.361, 5.881, 10.294], [7.213, 10.375, 16.939], [4.506, 4.257, 7.888], [0.11, 7.644, 7.873], [5.345, 5.358, 8.802], [4.583, 9.845, 14.19], [3.329, 9.028, 8.2], [9.567, 7.525, 5.493], [6.842, 2.643, 7.27], [5.753, 6.23, 16.087], [9.684, 10.501, 14.149], [4.791, 2.528, 11.387], [7.774, 1.327, 17.685], [4.218, 4.946, 11.003], [0.797, 2.872, 13.622], [6.929, 5.841, 10.56], [8.626, 3.781, 16.398], [9.851, 8.43, 12.425], [3.148, 1.508, 13.095], [10.411, 3.656, 24.504], [3.266, 9.409, 19.149], [10.459, 7.871, 20.528], [10.409, 10.347, 22.978], [5.159, 9.228, 22.691], [6.81, 5.325, 20.825], [5.122, 6.532, 20.408], [5.158, 6.506, 22.492], [5.16, 3.977, 22.682], [6.907, 3.657, 24.501], [1.466, 2.833, 18.672], [8.659, 9.232, 22.686], [5.279, 1.38, 20.339], [6.909, 5.095, 22.972], [10.412, 6.463, 24.444], [10.407, 1.213, 24.455], [8.683, 2.7, 18.797], [1.658, 9.227, 22.687], [10.439, 5.386, 20.87], [5.274, 5.097, 18.685], [1.658, 7.754, 24.075], [3.406, 3.065, 16.806], [1.775, 9.035, 16.395], [8.66, 3.982, 22.69], [8.592, 0.311, 18.796], [1.558, 8.18, 18.597], [3.434, 6.039, 17.378], [6.886, 9.214, 19.165], [5.167, 1.256, 22.494], [8.659, 6.509, 22.489], [3.406, 8.903, 24.506], [5.137, 10.285, 19.046], [7.315, 4.303, 17.149], [3.477, 7.851, 20.394], [7.045, 4.029, 19.124], [1.659, 2.508, 24.08], [8.678, 6.79, 20.417], [5.158, 7.756, 24.078], [8.622, 8.2, 18.851], [1.618, 0.17, 18.914], [10.411, 5.093, 22.972], [3.41, 6.46, 24.448], [1.664, 6.504, 22.49], [10.407, 8.904, 24.502], [3.409, 10.341, 22.977], [10.369, 9.326, 19.06], [6.908, 6.463, 24.446], [6.909, 8.905, 24.504], [8.66, 1.261, 22.494], [1.768, 1.614, 20.296], [1.661, 3.974, 22.686], [7.015, 10.534, 20.8], [3.41, 3.654, 24.503], [3.41, 5.093, 22.973], [8.658, 7.759, 24.074], [5.161, 2.509, 24.076], [3.412, 1.212, 24.447], [8.745, 1.52, 20.499], [1.655, 1.254, 22.497], [3.385, 0.226, 20.849], [3.418, 5.366, 20.788], [6.909, 10.347, 22.979], [10.384, 4.099, 19.139], [10.303, 0.074, 20.774], [3.72, 2.595, 19.879], [8.66, 2.509, 24.081], [6.89, 2.627, 20.677], [10.454, 2.655, 20.671], [6.914, 1.214, 24.455], [8.651, 5.309, 19.105], [8.444, 7.595, 15.338], [1.675, 6.682, 20.302], [8.153, 2.282, 13.464], [2.602, 9.919, 13.549], [1.464, 5.349, 18.843], [7.23, 5.196, 12.979], [2.12, 8.246, 14.658], [3.548, 9.367, 17.192], [7.225, 6.186, 14.736], [1.157, 2.393, 16.011], [5.485, 7.572, 18.454], [8.574, 9.518, 15.533], [4.773, 0.914, 16.18], [2.088, 0.239, 15.445], [3.167, 4.11, 18.366], [6.001, 7.578, 13.698], [10.082, 4.043, 17.046], [6.804, 7.856, 20.628], [3.349, 6.435, 13.278], [7.171, 9.94, 14.112], [10.294, 9.493, 16.907], [3.459, 3.79, 13.367]]}, "run_times": ["melt and quench of 2 cells with the learned potential PET-MAD, 64 runs (164 atoms): 3,184 to 4,962 s each on 4 vCPUs (AMD EPYC, Intel Xeon).", "r²SCAN relaxation, 128 runs (164 atoms): 120 to 1,260 s each on 16 vCPUs (AMD EPYC, Intel Xeon).", "HSE06 single point, 4 runs (164 atoms): 461 to 1,024 s each on 16 vCPUs (AMD EPYC, Intel Xeon)."]}